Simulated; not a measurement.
{"formula": "Y4InSnO", "space_group": "Cmcm", "property": "Bader charges", "method": {"name": "r²SCAN, with Bader's analysis of the density", "program": "our DFT code", "known_error": "In our tests on over 100 crystals, our DFT code's and VASP's mean charges of an element differed by 0.01 e in the median, and by about 0.3 e at most, in perchlorates, where our DFT code's match a calculation with all the electrons."}, "notes": ["Sites are numbered by element in the order of the structure's list, and are given only where an element's atoms differ by 0.05 e or more.", "A Bader charge is not an oxidation state: in a salt it's usually smaller, and in an alloy it also counts how the atoms share the space.", "Our own script averages the atoms' charges, and gives any maximum of the density on a bond between two like atoms of a non-metal or metalloid to those atoms.", "Electrons between the atoms, as in an electride, count as an atom's unless the density has a maximum there.", "The values leave out spin–orbit coupling."], "caution": "The crystal's structure or ground state is in some doubt; see the notes after the results.", "values": {"mean_charges_e": {"Y": 1.55, "In": -2.35, "Sn": -2.3, "O": -1.54}, "charges_of_unlike_sites_e": {"Y1": 1.53, "Y2": 1.66, "Y3": 1.5}, "mean_basin_volumes_Å3": {"Y": 18.0, "In": 44.4, "Sn": 45.7, "O": 13.6}}, "structure": {"cell": {"a": 6.465, "b": 16.845, "c": 6.459}, "sites": [["Y", "4c", 0, 0.0705, 0.25], ["Y", "4c", 0, 0.4182, 0.25], ["Y", "8d", 0.25, 0.25, 0], ["In", "4c", 0, 0.8862, 0.25], ["Sn", "4c", 0, 0.611, 0.25], ["O", "4c", 0, 0.2696, 0.25]], "relaxed_in": "r²SCAN", "starting_structure": "a calculated one from the Alexandria database"}, "ground_state": {"method": "r²SCAN", "program": "our DFT code", "energy_above_hull_meV_per_atom": 76, "magnetic_order": "ferromagnetic"}, "notes_on_the_results": {"notes": ["The remaining notes are on the crystal's structure and ground state.", "DFT often gives a metal weak moments that the real one lacks, so this one's may not be real."]}, "run_times": {"this_property": ["Our DFT code, r²SCAN single point with Bader charges (14 atoms, 256 k-points, spin-polarised): 76 s on 16 vCPUs (Intel Xeon)."]}}